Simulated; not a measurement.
{"formula": "CsAuSe3", "space_group": "C2/c", "property": "Seebeck coefficient against doping and temperature", "of": {"carriers": "electrons"}, "method": {"name": "Boltzmann equation at a constant relaxation time, on r²SCAN's bands with spin–orbit coupling and without rVV10", "program": "The DFT code and BoltzTraP2 26.3.1", "known_error": "In our only tests with gaps over 1 eV in r²SCAN, on three oxides and TiCoSb, whose gaps reach 2.2 eV, it fell short of all 14 measured coefficients, typically by a third."}, "notes": ["BoltzTraP2 interpolated the bands from 219 k-points that symmetry leaves distinct, and misses further points near the edges by about 1 meV.", "Each mass is that of one parabolic band with as many electrons and the same conductivity or Seebeck coefficient.", "The values without an axis are for grains of all orientations side by side. In so low a symmetry the axes are the conductivity's principal ones, which are found anew at each doping and temperature.", "While one sign of carrier conducts, the coefficient depends on how the relaxation time changes with energy, and not on its length. The second set of values has scattering in proportion to the density of states, which in doped crystals missed measurements by more, nearly always falling short, and sometimes had the wrong sign.", "Doping only moves the Fermi level in the static crystal's bands, which is crude at 10²¹ per cm³. Phonon drag and polarons are left out, and whether the crystal can be so doped or so heated isn't calculated.", "The remaining notes are on the crystal's structure and ground state.", "The gap in r²SCAN+rVV10 is typically 20 to 30% too narrow, by our tests."], "caution": "Some of these results are doubtful; see the notes after them.", "values": {"net_doping_per_cm3": [1e+18, 1e+19, 1e+20, 1e+21], "seebeck_coefficient_microvolt_per_K": {"300 K": [-385, -199, -84, -54], "600 K": [-525, -333, -183, -98], "900 K": [-631, -439, -261, -130]}, "seebeck_coefficient_with_scattering_by_density_of_states_microvolt_per_K": {"300 K": [-320, -138, -4, 2], "600 K": [-422, -228, -57, 12], "900 K": [-501, -305, -121, -7]}, "seebeck_coefficient_by_axis_microvolt_per_K": {"best conducting": {"300 K": [-389, -204, -90, -48], "600 K": [-531, -339, -185, -92], "900 K": [-632, -439, -260, -124]}, "second": {"300 K": [-385, -199, -83, -46], "600 K": [-520, -328, -174, -83], "900 K": [-618, -425, -246, -110]}, "third": {"300 K": [-371, -184, -64, -86], "600 K": [-518, -327, -195, -141], "900 K": [-654, -467, -297, -172]}}, "conductivity_over_relaxation_time_1e18_per_ohm_m_s": {"300 K": [0.065, 0.63, 4.7, 23], "600 K": [0.047, 0.46, 3.7, 21], "900 K": [0.032, 0.32, 2.8, 19]}, "conductivity_over_relaxation_time_by_axis_1e18_per_ohm_m_s": {"best conducting": {"300 K": [0.094, 0.92, 7.5, 37], "600 K": [0.071, 0.7, 5.9, 33], "900 K": [0.05, 0.49, 4.4, 30]}, "second": {"300 K": [0.067, 0.64, 4.9, 22], "600 K": [0.048, 0.47, 3.7, 19], "900 K": [0.031, 0.31, 2.7, 17]}, "third": {"300 K": [0.034, 0.32, 1.8, 12], "600 K": [0.022, 0.21, 1.6, 12], "900 K": [0.016, 0.15, 1.4, 12]}}, "undoped_seebeck_coefficient_microvolt_per_K": {"600 K": -350, "900 K": -227}, "undoped_seebeck_coefficient_with_scattering_by_density_of_states_microvolt_per_K": {"600 K": -859, "900 K": -553}, "undoped_seebeck_coefficient_by_axis_microvolt_per_K": {"best conducting": {"600 K": -484, "900 K": -300}, "second": {"600 K": -394, "900 K": -265}, "third": {"600 K": 31, "900 K": -1}}, "undoped_conductivity_over_relaxation_time_1e18_per_ohm_m_s": {"600 K": 2.8e-05, "900 K": 0.003}, "undoped_conductivity_over_relaxation_time_by_axis_1e18_per_ohm_m_s": {"best conducting": {"600 K": 3.9e-05, "900 K": 0.0043}, "second": {"600 K": 2.8e-05, "900 K": 0.0028}, "third": {"600 K": 1.7e-05, "900 K": 0.0019}}, "undoped_carriers_of_each_sign_per_cm3": {"600 K": 390000000000000.0, "900 K": 6e+16}, "fermi_level_above_the_conduction_band_bottom_eV": {"300 K": [-0.05, 0.02, 0.14, 0.3], "600 K": [-0.18, -0.05, 0.09, 0.28], "900 K": [-0.35, -0.17, 0.02, 0.25]}, "conductivity_mass_in_electron_masses": {"300 K": [0.43, 0.45, 0.6, 1.2], "600 K": [0.6, 0.62, 0.76, 1.3], "900 K": [0.88, 0.89, 0.99, 1.5]}, "seebeck_mass_in_electron_masses": {"300 K": [0.43, 0.44, 0.64, 1.8], "600 K": [0.64, 0.66, 0.89, 1.8], "900 K": [1.0, 1.0, 1.2, 1.7]}, "highest_power_factor_over_relaxation_time_1e10_W_per_m_K2_s": {"300 K": 7.2, "600 K": 21, "900 K": 33}, "doping_at_that_power_factor_per_cm3": {"300 K": 6e+20, "600 K": 8e+20, "900 K": 9e+20}, "seebeck_coefficient_at_that_power_factor_microvolt_per_K": {"300 K": -68, "600 K": -105, "900 K": -138}, "with_a_coefficient_of_at_least_100_microvolt_per_K": {"highest_power_factor_over_relaxation_time_1e10_W_per_m_K2_s": {"300 K": 2.9}, "doping_at_that_power_factor_per_cm3": {"300 K": 5e+19}, "seebeck_coefficient_at_that_power_factor_microvolt_per_K": {"300 K": -101}}, "gap_of_these_bands_eV": 1.23}, "structure": {"cell": {"a": 6.519, "b": 13.524, "c": 7.576, "beta": 111.72}, "sites": [["Cs", "4e", 0, 0.1518, 0.25], ["Au", "4e", 0, 0.4259, 0.25], ["Se", "4e", 0, 0.8035, 0.25], ["Se", "8f", 0.2181, 0.4133, 0.0526]], "relaxed_in": "r²SCAN+rVV10", "starting_structure": "a measured one from the Crystallography Open Database"}, "ground_state": {"method": "r²SCAN+rVV10", "program": "dft", "energy_above_hull_meV_per_atom": 7, "magnetic_order": "none"}, "notes_on_the_results": {"notes": ["The bands have a gap of 1.23 eV, against a gap of 1.26 eV without spin–orbit coupling.", "Within 0.3 eV of their bottom, the conduction bands have minima at the zone-boundary point k = (0, 1, 0) (one valley). Here k is in the reciprocal axes of the conventional cell. Valleys with a barrier of under 15 meV between them count as one.", "The undoped values hang on the gap, and the coefficient above all on the assumption that electrons and holes have the same relaxation time. At 600 and 900 K they hold only for a perfect crystal, since a real one's defects can outnumber so few carriers. At 600 K the coefficient can be tens of μV/K off, since the sums count no state over 18 kT from the Fermi level. At 300 K the gap is too wide for the sums to give them.", "The highest power factor is sought among the dopings of 10¹⁷ to 10²¹ per cm³ that give the coefficient the carriers' own sign, and leave the Fermi level within 0.5 eV of the gap. At 300 K its coefficient is under 100 μV/K in size, so the carriers' own conduction of heat would leave a poor thermoelectric."]}, "run_times": {"this_property": ["r²SCAN single point, 2 runs (10 atoms): 13 s (36 k-points) and 26 s (120 k-points) on 4 vCPUs (AMD EPYC).", "r²SCAN single point with band energies (10 atoms, 36 k-points, bands at 98 k-points): 10 s on 16 vCPUs (AMD EPYC).", "r²SCAN single point with band energies, 2 runs (10 atoms, 36 k-points): 21 s (bands at 28 k-points) and 21 s (bands at 30 k-points) on 4 vCPUs (AMD EPYC).", "r²SCAN+SOC single point with band energies, 3 runs (10 atoms, 36 k-points): from 31 s (bands at 39 k-points) to 70 s (bands at 148 k-points) on 16 vCPUs (Intel Xeon), summing to 2.6 min.", "BoltzTraP2, band interpolation and Boltzmann transport (10 atoms, 8 bands, 219 irreducible k-points): 4 s on 4 vCPUs (AMD EPYC).", "BoltzTraP2, band interpolation and search for valleys (10 atoms, 8 bands, 219 irreducible k-points): 2 s on 4 vCPUs (AMD EPYC).", "Together these used 50 vCPU-minutes."]}}